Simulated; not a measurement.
{"formula": "GdO2", "space_group": "C2/m", "property": "vacancy", "of": {"defect": "Gd vacancy", "charge": 0}, "method": {"name": "r²SCAN supercell, relaxed in a fixed cell", "program": "dft", "known_error": "In 25 pure metals the vacancy's energy was 0.3 eV from the measured one on average and up to 1.1 eV off, and five vacancies other than O's in compounds with a gap were 0.2 to 1.1 eV too low; no alloy or metallic compound was checked, and of magnetic compounds only two oxides, whose O vacancies were 0.3 and 0.9 eV too high."}, "notes": ["It is in an antiferromagnetic supercell of 72 atoms that repeats every 10.1 Å.", "In the compound the chemical potential of Gd is at most its element's, and wherever it is lower, the vacancy costs less by as much.", "Only the neutral defect was calculated, though in a crystal with a gap a charged one may cost less.", "The remaining notes are on the crystal's structure and ground state.", "The gap in r²SCAN is typically 20 to 30% too narrow, by our tests.", "r²SCAN can choose the wrong magnetic order, or give one to a crystal that really has none."], "caution": "Some of these results are doubtful; see the notes after them.", "values": {"formation_energy_with_its_atom_put_in_its_element_eV": 13.38, "the_same_with_no_atom_moved_eV": 14.7, "element_as": "ferromagnetic hcp Gd (space group P6_3/mmc)", "change_of_net_moment_muB": 4.0}, "structure": {"cell": {"a": 6.587, "b": 3.901, "c": 6.342, "beta": 97.88}, "sites": [["Gd", "4i", 0.1968, 0, 0.2301], ["O", "4i", 0.1507, 0, 0.8576], ["O", "4i", 0.4182, 0, 0.5698]], "relaxed_in": "r²SCAN", "starting_structure": "a guess, made by putting other elements into another crystal's structure, and relaxing or resizing it with learned potentials"}, "ground_state": {"method": "r²SCAN", "program": "dft", "energy_above_hull_meV_per_atom": 0, "magnetic_order": "antiferromagnetic"}, "notes_on_the_results": {"notes": ["Relaxing moves the nearest atoms: 8 O by between 0.06 Å inwards and 0.29 Å outwards.", "The crystal's gap in r²SCAN is 3.92 eV, and the vacancy leaves 1.0 empty states in it, about 0.6 eV above the valence band, and 2.0 empty states about 0.2 eV above the valence band.", "Many real oxides, nitrides and halides trap a hole on one or two anions beside a cation's vacancy, and a functional without exact exchange tends to spread it. So such a vacancy's empty levels may lie much deeper in the gap, and nothing here shows that it is a shallow acceptor.", "A learned potential (PET-OMat) gave DFT its first guess. It also pushed the atoms around this vacancy to look for other minima, and the lowest that it reached in that way led DFT to a higher form. Four further starting structures for DFT had a new bond between two of the vacancy's anions. Those gave no clearly lower form. Also relaxed: the same site from a starting structure with bonded anions, 0.14 eV higher (its largest move is O's 1.90 Å and its shortest new contact is O–O at 1.39 Å); the same site from a pushed guess, 0.17 eV higher (its largest move is O's 1.28 Å and its shortest new contact is O–O at 1.34 Å); the same site from a starting structure with bonded anions, 0.65 eV higher (its largest move is O's 1.23 Å and its shortest new contact is O–O at 1.48 Å)."]}, "run_times": {"this_property": ["The learned potential PET-OMat, relaxations of a supercell with a vacancy (71 atoms, 1 defect position): 49 s on 16 vCPUs (Intel Xeon).", "r²SCAN relaxation in a fixed cell, 7 runs (8 k-points, spin-polarised): from 2.3 min (72 atoms, 6 steps) to 4.0 min (71 atoms, 14 steps) on 16 vCPUs (AMD EPYC), summing to 22 min.", "r²SCAN single point, 4 runs (71 atoms, spin-polarised): from 75 s (8 k-points) to 3.0 min (3×3×3 k-mesh) on 16 vCPUs (AMD EPYC), summing to 8.4 min.", "r²SCAN single point, 2 runs (6 atoms, spin-polarised): 13 s (96 k-points) and 29 s (324 k-points) on 4 vCPUs (AMD EPYC).", "Together these used 8.5 vCPU-hours.", "Its runs, timed or not, include those on the perfect crystal, but not any shared ones behind its element's energy."]}}